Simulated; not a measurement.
{"formula": "YbClF", "space_group": "P4/nmm", "property": "Seebeck coefficient against doping and temperature", "of": {"carriers": "holes"}, "method": {"name": "Boltzmann equation at a constant relaxation time, on r²SCAN's bands with spin–orbit coupling", "program": "The DFT code and BoltzTraP2 26.3.1", "known_error": "In our tests on 18 doped crystals with gaps under 1 eV in r²SCAN, it missed 76 measured coefficients by 24 μV/K in the median, and nine in ten by under 100."}, "notes": ["BoltzTraP2 interpolated the bands from 90 k-points that symmetry leaves distinct, and misses further points near the edges by about 1 meV.", "Each mass is that of one parabolic band with as many holes and the same conductivity or Seebeck coefficient. Those are of the holes alone, and count the undoped crystal's own among them.", "The values without an axis are for grains of all orientations side by side.", "While one sign of carrier conducts, the coefficient depends on how the relaxation time changes with energy, and not on its length. The second set of values has scattering in proportion to the density of states, which in doped crystals missed measurements by more, nearly always falling short, and sometimes had the wrong sign.", "Doping only moves the Fermi level in the static crystal's bands, which is crude at 10²¹ per cm³. Phonon drag and polarons are left out, and whether the crystal can be so doped or so heated isn't calculated.", "The remaining notes are on the crystal's structure and ground state.", "r²SCAN binds trivalent Yb too weakly, by about 0.6 eV for each Yb atom beyond its usual error, and divalent YbCl₂ by 0.4, in our tests against measurement.", "r²SCAN puts ytterbium's filled 4f states too high, so the real gap may be much wider than r²SCAN's.", "With spin–orbit coupling a gap in r²SCAN is usually too narrow, so it needn't be nearer the real one than the gap without."], "caution": "Some of these results are doubtful; see the notes after them.", "values": {"net_doping_per_cm3": [1e+18, 1e+19, 1e+20, 1e+21], "seebeck_coefficient_microvolt_per_K": {"300 K": [-28, 796, 619, 421], "600 K": [-332, -358, -420, 314], "900 K": [-227, -230, -261, -327]}, "seebeck_coefficient_with_scattering_by_density_of_states_microvolt_per_K": {"300 K": [-942, -986, 460, 487], "600 K": [-292, -319, -458, -625], "900 K": [-182, -185, -217, -357]}, "seebeck_coefficient_by_axis_microvolt_per_K": {"a": {"300 K": [31, 792, 614, 416], "600 K": [-332, -358, -413, 325], "900 K": [-226, -230, -260, -320]}, "c": {"300 K": [-331, 820, 666, 468], "600 K": [-332, -359, -448, 250], "900 K": [-228, -232, -263, -356]}}, "conductivity_over_relaxation_time_1e18_per_ohm_m_s": {"300 K": [0.00016, 0.00077, 0.0076, 0.075], "600 K": [0.49, 0.36, 0.074, 0.058], "900 K": [3.6, 3.4, 2.3, 0.45]}, "conductivity_over_relaxation_time_by_axis_1e18_per_ohm_m_s": {"a": {"300 K": [0.0002, 0.001, 0.01, 0.1], "600 K": [0.58, 0.42, 0.089, 0.074], "900 K": [4.2, 4.0, 2.7, 0.54]}, "c": {"300 K": [7.8e-05, 0.00025, 0.0025, 0.025], "600 K": [0.31, 0.22, 0.046, 0.024], "900 K": [2.2, 2.1, 1.4, 0.28]}}, "undoped_seebeck_coefficient_microvolt_per_K": {"600 K": -329, "900 K": -226}, "undoped_seebeck_coefficient_with_scattering_by_density_of_states_microvolt_per_K": {"600 K": -289, "900 K": -181}, "undoped_seebeck_coefficient_by_axis_microvolt_per_K": {"a": {"600 K": -329, "900 K": -226}, "c": {"600 K": -329, "900 K": -228}}, "undoped_conductivity_over_relaxation_time_1e18_per_ohm_m_s": {"600 K": 0.51, "900 K": 3.6}, "undoped_conductivity_over_relaxation_time_by_axis_1e18_per_ohm_m_s": {"a": {"600 K": 0.61, "900 K": 4.3}, "c": {"600 K": 0.32, "900 K": 2.3}}, "undoped_carriers_of_each_sign_per_cm3": {"600 K": 1.3e+19, "900 K": 8.6e+19}, "fermi_level_below_the_valence_band_top_eV": {"300 K": [-0.27, -0.21, -0.15, -0.09], "600 K": [-0.44, -0.42, -0.33, -0.21], "900 K": [-0.53, -0.53, -0.49, -0.34]}, "conductivity_mass_in_electron_masses": {"300 K": [370, 370, 370, 370], "600 K": [560, 560, 560, 560], "900 K": [700, 700, 700, 700]}, "seebeck_mass_in_electron_masses": {"300 K": [57, 57, 57, 57], "600 K": [38, 38, 38, 38], "900 K": [26, 26, 26, 26]}, "highest_power_factor_over_relaxation_time_1e10_W_per_m_K2_s": {"300 K": 1.3, "600 K": 0.57}, "doping_at_that_power_factor_per_cm3": {"300 K": 1e+21, "600 K": 1e+21}, "seebeck_coefficient_at_that_power_factor_microvolt_per_K": {"300 K": 421, "600 K": 314}, "gap_of_these_bands_eV": 0.5}, "structure": {"origin_choice": 2, "cell": {"a": 3.883, "c": 6.83}, "sites": [["Yb", "2c", 0.25, 0.25, 0.2045], ["Cl", "2c", 0.25, 0.25, 0.6445], ["F", "2a", 0.75, 0.25, 0]], "relaxed_in": "r²SCAN", "starting_structure": "a calculated one from the Materials Project"}, "ground_state": {"method": "r²SCAN", "program": "dft", "energy_above_hull_meV_per_atom": 0, "magnetic_order": "none"}, "notes_on_the_results": {"notes": ["The undoped crystal's own electrons and holes change the coefficient by 10 μV/K or more up to 10¹⁹ per cm³ at 300 K, up to 10²¹ at 600 K and up to 10²¹ at 900 K, and the second set's often at heavier doping and lower temperature too. Those values, of which some even have their sign reversed, hang on the gap, and on giving electrons and holes the same relaxation time. r²SCAN usually makes a gap too narrow. HSE06 gives these bands a gap of 2.61 eV.", "The holes are so heavy that they may hop rather than move in bands, which the calculation assumes.", "The bands have a gap of 0.50 eV, against a gap of 0.96 eV without spin–orbit coupling. r²SCAN puts empty f bands too low and filled ones too high, so these results would be unreliable if the narrow f bands of Yb lay near a band edge, which this calculation doesn't tell.", "Within 0.3 eV of their top, the valence bands have maxima at X (one valley, shared by 4 bands), at R (one valley, 0.05 eV lower), at X (2 valleys, 0.05 eV lower), at a point near k = (0.33, 0, 0) (one valley, 0.07 eV lower) and further off at other points. Here k is in the reciprocal axes of the conventional cell. Valleys with a barrier of under 15 meV between them count as one.", "The holes are so heavy that their band is probably the f band of Yb, so these values are unreliable.", "The undoped values hang on the gap, and the coefficient above all on the assumption that electrons and holes have the same relaxation time. At 300 K the gap is too wide for the sums to give them.", "The highest power factor is sought among the dopings of 10¹⁷ to 10²¹ per cm³ that give the coefficient the carriers' own sign, and leave the Fermi level within 0.5 eV of the gap. At 300 and 600 K it is still rising at one of those limits. At 900 K there is no such doping."]}, "run_times": {"this_property": ["r²SCAN+SOC single point with band energies, 2 runs (6 atoms, 192 k-points): 8 s (bands at 50 k-points) and 13 s (bands at 60 k-points) on 16 vCPUs (Intel Xeon).", "r²SCAN+SOC single point with band energies (6 atoms, 192 k-points, bands at 20 k-points): 22 s on 4 vCPUs (Intel Xeon).", "BoltzTraP2, band interpolation and Boltzmann transport (6 atoms, 10 bands, 90 irreducible k-points): 5 s on 4 vCPUs (AMD EPYC).", "BoltzTraP2, band interpolation and search for valleys (6 atoms, 10 bands, 90 irreducible k-points): 4 s on 4 vCPUs (AMD EPYC).", "Together these used 7.7 vCPU-minutes."]}}